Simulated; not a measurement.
{"material": "amorphous SiO₂/largely crystalline HfO₂ with an oxide layer of 75% Ag and 25% Be", "family": "dipole layers between amorphous silica and largely crystalline hafnia", "design": {"dopant": "Be", "codopant": "Ag", "share": 75}, "added_cations_1e14_per_cm2": {"Ag": 5.44, "Be": 1.81}, "method": "Learned potentials made this structure. NEP89 quenched the two films, and PET-MAD relaxed them, and then, with every mass set to 25 u, melted the middle of the stack at 5000 K, held it at 3200 K for 4.5 ps, cooled it to 1400 K in 9 ps and then to 100 K, and relaxed it. r²SCAN at 500 eV (PAW, Γ point, dipole correction) then relaxed it for up to 12 steps, towards 0.12 eV/Å. Atoms tagged 0 stayed where the potentials put them, and those tagged 2 moved as one body. The undoped stacks' and crystalline oxides' values were calculated beforehand in the DFT code, with the same PAW files. A threshold shift is the vacuum step of a blank, which is the same stack with a layer of HfO₂, less this stack's.", "check_against_measurements": "This method missed its check: for six elements, differences between mean shifts were 0.32 V off, where 0.25 was allowed and predicting no change gives 0.44. That supports a large change's direction, and not its size. The other quantities are unchecked. No measured shift was compared for Ag. No measured shift was compared for Be.", "limits": "There is no silicon channel, gate metal or fixed charge, and the layer was put at the interface by hand. The potentials have no explicit long-range electrostatics. PET-MAD's energies favour large dipoles more than r²SCAN's do, so it probably exaggerates differences between layers. The slab's free faces can set its gap. The melt's height is fixed by an assumed volume for each oxide, which the added thickness mostly repeats.", "note": "This is one small glass. Its step scatters from glass to glass by 0.6 to 1.2 V, depending on the layer, so only the mean of many is a prediction. A state's shares are as the DFT code divides it among the atoms, and another division would give other shares.", "zero_of_the_shifts": "The blank only adds HfO₂ to HfO₂, which should shift nothing, yet its vacuum step lies 0.26 ± 0.05 V from that of the stack with no layer, for an unknown cause. So the zero of these shifts is unsure by about that much, and those from the blank were mostly more negative than the measured ones.", "threshold_shift_of_all_cells_V": {"mean": -0.872, "standard_error": 0.078, "cells": 122, "mean_from_the_stack_with_no_layer": -0.612}, "r2SCAN": {"vacuum_step_hafnia_less_silica_eV": -1.194, "slab_gap_eV": 2.12, "highest_filled_state_shares": {"O": 0.5, "Si": 0.01, "Hf": 0.02, "Ag": 0.46, "Be": 0.01}, "lowest_empty_state_shares": {"O": 0.41, "Si": 0.02, "Hf": 0.04, "Ag": 0.51, "Be": 0.01}, "threshold_shift_V": -0.423, "largest_force_left_eV_per_angstrom": 1.09, "dopants": {"Ag": {"effective_coordination_number": 3.16, "oxygen_bond_angstrom": 2.347, "share_of_its_oxygens_on_Si": 0.54, "share_of_its_oxygens_on_Hf": 0.62}, "Be": {"effective_coordination_number": 3.31, "oxygen_bond_angstrom": 1.584, "share_of_its_oxygens_on_Si": 0.57, "share_of_its_oxygens_on_Hf": 0.43}}, "Si_O_Si_bridges": 44, "oxygens_on_one_Si": 8, "O_O_bonds": 0}, "structure_from_the_learned_potentials": {"cell_angstrom": [10.5, 10.5, 28.0], "elements": "O O O O Si O Si O O O O O Si O O Si Si Si O Si Si O O O Si O Si O O Si O O O Si O O O O O Si Si O O Si O O O O O Si Si O O O O O O Si Si O Si O O O Si Si O O Si O O Si O O Hf Hf O O O O O O O O O Hf Hf O Hf O Hf Hf Hf Hf O O Hf O Hf O O O O O O O O Hf Hf O Hf Hf Hf O O O Hf O O O O O O Hf O Hf O O O O O O Hf Hf O O O Hf O O O O Hf Hf Ag O Ag O Be Ag Ag Ag O Be O Ag O", "tags": "1011000011011110101110010000111011011111000100010111010000001110010100101121121211222112121112222122121112122222112222212112111112122121111222121111111111111", "positions_angstrom": [[2.701, 9.741, 12.054], [8.443, 6.073, 7.695], [6.001, 4.285, 11.8], [5.21, 0.08, 11.782], [9.724, 2.888, 8.176], [2.887, 0.908, 7.881], [4.263, 3.494, 6.849], [10.034, 6.24, 5.685], [0.864, 9.348, 9.934], [2.204, 2.214, 13.059], [4.219, 4.968, 6.182], [9.946, 6.636, 10.0], [3.664, 1.737, 9.046], [3.195, 8.21, 10.016], [0.818, 3.033, 11.058], [7.697, 0.242, 5.706], [2.299, 2.793, 11.566], [8.454, 5.959, 6.062], [7.017, 1.682, 10.832], [0.727, 6.306, 10.951], [4.56, 5.049, 11.914], [3.634, 6.554, 8.044], [2.22, 6.694, 5.879], [9.305, 0.887, 11.965], [1.938, 1.7, 6.794], [7.77, 4.581, 5.472], [6.352, 8.117, 5.966], [4.83, 7.526, 5.821], [7.746, 5.267, 10.063], [6.012, 0.491, 10.44], [8.708, 3.485, 11.635], [3.028, 2.708, 6.093], [8.921, 8.809, 8.834], [9.022, 5.616, 9.12], [8.655, 2.882, 6.989], [9.192, 1.976, 9.424], [4.824, 8.675, 13.491], [3.323, 4.047, 11.73], [2.962, 1.776, 10.486], [8.625, 1.86, 10.952], [7.491, 9.409, 8.349], [9.236, 10.458, 5.262], [0.541, 7.594, 7.78], [2.452, 1.39, 14.403], [6.641, 9.567, 5.234], [3.904, 3.24, 8.441], [10.012, 4.357, 8.811], [6.789, 9.75, 9.766], [6.643, 8.289, 7.548], [3.362, 6.638, 9.626], [7.536, 4.806, 11.614], [3.758, 0.422, 14.083], [7.672, 0.173, 7.34], [1.112, 0.544, 14.733], [0.144, 10.117, 7.547], [0.609, 8.67, 5.379], [5.844, 3.1, 6.678], [0.024, 8.908, 8.628], [0.727, 7.261, 6.18], [7.322, 1.73, 5.154], [2.01, 8.807, 10.944], [4.5, 6.067, 10.632], [1.956, 5.887, 9.977], [1.306, 0.767, 5.622], [0.179, 10.134, 5.917], [4.132, 9.986, 12.815], [0.671, 2.4, 7.595], [7.908, 5.759, 12.797], [3.73, 6.478, 6.446], [7.495, 7.1, 5.42], [5.06, 0.992, 9.253], [7.357, 3.101, 6.06], [7.514, 8.851, 18.907], [3.0, 7.917, 15.628], [7.446, 7.114, 22.418], [1.251, 3.725, 18.797], [5.332, 7.514, 16.692], [8.594, 1.865, 22.846], [5.42, 2.986, 16.89], [8.92, 3.616, 21.033], [10.356, 1.786, 19.217], [7.945, 0.162, 17.287], [3.344, 5.361, 22.843], [0.946, 3.612, 20.84], [0.907, 8.864, 22.798], [9.026, 8.842, 17.441], [9.057, 1.988, 17.642], [8.595, 8.863, 22.846], [6.268, 3.481, 18.646], [6.194, 3.617, 20.833], [3.817, 8.941, 17.339], [1.219, 0.11, 18.673], [9.364, 5.37, 17.164], [7.446, 3.615, 22.419], [3.35, 8.868, 22.842], [6.153, 8.866, 22.787], [4.786, 8.867, 21.313], [7.979, 3.9, 17.61], [10.037, 8.865, 21.324], [3.349, 1.865, 22.842], [4.99, 1.833, 19.175], [3.665, 3.615, 21.025], [5.127, 0.056, 17.141], [2.304, 5.387, 18.497], [0.041, 7.188, 17.189], [3.67, 7.115, 21.033], [10.433, 0.216, 17.128], [4.785, 1.867, 21.312], [7.449, 0.114, 22.419], [0.905, 1.866, 22.801], [10.037, 1.866, 21.325], [2.199, 3.613, 22.423], [6.485, 0.122, 18.713], [10.305, 8.978, 19.13], [8.918, 7.118, 21.028], [6.149, 5.366, 22.79], [2.199, 7.115, 22.424], [6.196, 7.113, 20.831], [0.948, 7.118, 20.839], [5.528, 5.366, 19.052], [3.669, 0.118, 21.026], [2.343, 8.652, 18.696], [2.618, 0.036, 17.144], [2.204, 0.114, 22.424], [2.354, 2.049, 18.622], [6.294, 7.198, 18.586], [4.409, 5.796, 13.38], [0.028, 3.568, 17.274], [7.536, 1.871, 19.036], [0.901, 5.369, 22.791], [9.539, 5.35, 15.263], [8.591, 5.368, 22.842], [4.783, 5.364, 21.315], [3.857, 1.722, 17.27], [6.153, 1.868, 22.786], [4.98, 8.789, 19.091], [10.264, 5.387, 19.202], [1.185, 7.003, 18.789], [7.971, 6.861, 17.511], [8.922, 0.115, 21.033], [0.948, 0.114, 20.844], [6.197, 0.114, 20.833], [4.589, 7.238, 14.737], [10.033, 5.368, 21.318], [8.954, 3.522, 14.166], [9.214, 1.8, 15.552], [6.922, 1.93, 15.596], [9.136, 8.883, 15.373], [10.415, 0.806, 15.623], [0.793, 6.035, 14.182], [0.939, 8.652, 15.057], [8.567, 7.312, 14.045], [0.264, 5.279, 12.086], [10.296, 3.903, 11.64], [2.914, 2.336, 15.625], [9.015, 10.147, 13.612], [1.239, 7.622, 11.785]]}, "structure_after_r2SCAN": {"cell_angstrom": [10.5, 10.5, 28.0], "elements": "O O O O Si O Si O O O O O Si O O Si Si Si O Si Si O O O Si O Si O O Si O O O Si O O O O O Si Si O O Si O O O O O Si Si O O O O O O Si Si O Si O O O Si Si O O Si O O Si O O Hf Hf O O O O O O O O O Hf Hf O Hf O Hf Hf Hf Hf O O Hf O Hf O O O O O O O O Hf Hf O Hf Hf Hf O O O Hf O O O O O O Hf O Hf O O O O O O Hf Hf O O O Hf O O O O Hf Hf Ag O Ag O Be Ag Ag Ag O Be O Ag O", "tags": "1011000011011110101110010000111011011111000100010111010000001110010100101121121211222112121112222122121112122222112222212112111112122121111222121111111111111", "positions_angstrom": [[3.004, 9.604, 11.937], [8.443, 6.073, 7.695], [5.944, 3.924, 11.425], [5.48, 0.06, 11.862], [9.724, 2.888, 8.176], [2.887, 0.908, 7.881], [4.263, 3.494, 6.849], [10.034, 6.24, 5.685], [0.964, 9.342, 9.884], [2.493, 1.841, 13.063], [4.219, 4.968, 6.182], [9.94, 6.704, 9.945], [3.574, 1.742, 9.067], [3.266, 8.072, 10.006], [0.639, 2.91, 11.576], [7.697, 0.242, 5.706], [2.174, 2.484, 11.616], [8.454, 5.959, 6.062], [7.092, 1.691, 10.654], [0.681, 6.332, 10.935], [4.499, 4.631, 11.578], [3.634, 6.554, 8.044], [2.22, 6.694, 5.879], [9.213, 0.812, 11.932], [1.938, 1.7, 6.794], [7.77, 4.581, 5.472], [6.352, 8.117, 5.966], [4.83, 7.526, 5.821], [7.785, 5.292, 10.112], [6.057, 0.504, 10.425], [8.612, 3.485, 11.709], [3.028, 2.708, 6.093], [8.924, 8.841, 8.869], [9.029, 5.622, 9.122], [8.655, 2.882, 6.989], [9.301, 1.985, 9.448], [5.195, 8.264, 13.056], [3.219, 3.714, 11.426], [2.565, 1.578, 10.33], [8.662, 1.899, 10.935], [7.491, 9.409, 8.349], [9.236, 10.458, 5.262], [0.541, 7.594, 7.78], [2.607, 0.75, 14.268], [6.641, 9.567, 5.234], [3.904, 3.24, 8.441], [10.012, 4.357, 8.811], [6.743, 9.731, 9.73], [6.643, 8.289, 7.548], [3.325, 6.512, 9.595], [7.381, 4.652, 11.544], [4.091, -0.023, 14.049], [7.672, 0.173, 7.34], [1.45, -0.371, 14.185], [0.144, 10.117, 7.547], [0.609, 8.67, 5.379], [5.844, 3.1, 6.678], [0.024, 8.908, 8.628], [0.727, 7.261, 6.18], [7.322, 1.73, 5.154], [2.116, 8.773, 10.883], [4.497, 5.78, 10.437], [1.902, 5.827, 9.994], [1.306, 0.767, 5.622], [0.179, 10.134, 5.917], [4.457, 9.65, 12.705], [0.671, 2.4, 7.595], [7.216, 5.714, 12.77], [3.73, 6.478, 6.446], [7.495, 7.1, 5.42], [4.948, 1.02, 9.408], [7.357, 3.101, 6.06], [8.182, 7.542, 18.285], [3.816, 6.864, 14.974], [8.088, 5.824, 21.678], [1.85, 2.362, 17.987], [6.092, 6.446, 16.011], [9.236, 0.574, 22.105], [5.918, 1.762, 16.162], [9.562, 2.326, 20.292], [10.951, 0.559, 18.49], [8.519, -1.23, 16.619], [3.986, 4.071, 22.103], [1.588, 2.322, 20.1], [1.549, 7.574, 22.058], [9.687, 7.578, 16.828], [9.614, 0.7, 16.907], [9.237, 7.572, 22.106], [6.857, 2.238, 17.868], [6.837, 2.326, 20.093], [4.43, 7.725, 16.694], [1.847, -1.146, 18.0], [9.967, 4.095, 16.357], [8.088, 2.324, 21.679], [3.992, 7.578, 22.102], [6.796, 7.576, 22.047], [5.428, 7.576, 20.572], [8.528, 2.678, 16.84], [10.68, 7.575, 20.583], [3.991, 0.575, 22.102], [5.595, 0.561, 18.438], [4.308, 2.324, 20.285], [5.727, -1.173, 16.432], [2.905, 4.045, 17.732], [0.694, 5.895, 16.415], [4.312, 5.825, 20.292], [10.973, -1.07, 16.546], [5.427, 0.576, 20.572], [8.091, -1.177, 21.679], [1.547, 0.576, 22.06], [10.679, 0.576, 20.584], [2.841, 2.323, 21.682], [7.087, -1.188, 17.994], [10.932, 7.628, 18.439], [9.56, 5.828, 20.287], [6.791, 4.075, 22.05], [2.841, 5.824, 21.683], [6.838, 5.823, 20.091], [1.59, 5.827, 20.099], [6.158, 4.117, 18.313], [4.311, -1.173, 20.286], [2.952, 7.353, 18.003], [3.205, -1.194, 16.477], [2.846, -1.176, 21.684], [2.983, 0.681, 18.156], [6.962, 5.944, 17.86], [4.367, 5.194, 13.082], [0.529, 2.28, 16.511], [8.107, 0.6, 18.258], [1.544, 4.079, 22.051], [10.174, 4.198, 14.415], [9.234, 4.077, 22.102], [5.425, 4.074, 20.574], [4.43, 0.485, 16.664], [6.795, 0.577, 22.046], [5.646, 7.529, 18.399], [10.883, 4.096, 18.43], [1.821, 5.671, 18.041], [8.621, 5.63, 16.736], [9.564, -1.176, 20.293], [1.59, -1.176, 20.103], [6.839, -1.176, 20.093], [5.557, 6.52, 14.009], [10.675, 4.078, 20.578], [10.036, 2.103, 13.804], [9.523, 0.294, 14.916], [7.306, 0.524, 14.725], [10.11, 8.061, 14.705], [10.676, -0.865, 14.948], [1.882, 4.925, 14.231], [1.899, 7.677, 14.208], [9.01, 6.647, 13.606], [0.109, 5.405, 12.084], [10.189, 3.927, 12.105], [2.924, 1.527, 15.659], [9.068, 9.385, 12.887], [1.255, 7.657, 11.73]]}, "run_times": ["melt and quench of 2 cells with the learned potential PET-MAD, 64 runs (157 atoms): 2,013 to 5,368 s each on 4 vCPUs (AMD EPYC, Intel Xeon).", "r²SCAN relaxation, 124 runs (157 atoms): 107 to 749 s each on 16 vCPUs (AMD EPYC, Intel Xeon).", "HSE06 single point, 4 runs (157 atoms): 592 to 692 s each on 16 vCPUs (AMD EPYC)."]}